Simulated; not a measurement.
{"formula": "Ba2SnTe4", "space_group": "P2_1/c", "property": "relaxed structure and formation energy", "method": {"name": "r²SCAN+rVV10", "program": "dft"}, "notes": ["A learned potential took the relaxation's first steps, and DFT finished it. No distortion of lower symmetry was looked for, except any that an order of spins or orbitals brings, so the crystal may be unstable against one.", "The values with spin–orbit coupling rest on a further run, with no atom moved. All the others leave it out.", "The hull is built from a list of measured and predicted phases of these elements, in the same method. Most of those were relaxed by a learned potential and then loosely by DFT, which in a few left the potential's cell as it was.", "A label such as Ba1 counts that element's sites, in the structure's order.", "The formation energy is relative to bcc Ba, grey Sn and trigonal Te.", "Without spin–orbit coupling, a narrow gap in r²SCAN+rVV10 of a compound of Sb, Te, Hg or Tl can be too wide as well as too narrow.", "With spin–orbit coupling a gap in r²SCAN+rVV10 is usually too narrow, so it needn't be nearer the real one than the gap without."], "caution": "Some of these results are doubtful; see the notes after them.", "structure": {"cell": {"a": 8.98, "b": 10.096, "c": 13.217, "beta": 114.03}, "sites": [["Ba", "4e", 0.0365, 0.1361, 0.3393], ["Ba", "4e", 0.4067, 0.1199, 0.1549], ["Sn", "4e", 0.3091, 0.6813, 0.9909], ["Te", "4e", 0.0701, 0.6339, 0.4612], ["Te", "4e", 0.2522, 0.6246, 0.7738], ["Te", "4e", 0.2693, 0.0285, 0.6118], ["Te", "4e", 0.3997, 0.1869, 0.8893]], "relaxed_in": "r²SCAN+rVV10", "before_relaxation": {"source": "a guess, made by putting other elements into another crystal's structure, and relaxing or resizing it with learned potentials", "space_group": "P2_1/c", "cell": {"a": 9.171, "b": 10.039, "c": 13.296, "beta": 113.96}, "sites": [["Ba", "4e", 0.0389, 0.1435, 0.3399], ["Ba", "4e", 0.4109, 0.1195, 0.1583], ["Sn", "4e", 0.305, 0.682, 0.9927], ["Te", "4e", 0.0686, 0.6336, 0.4613], ["Te", "4e", 0.2563, 0.6234, 0.7783], ["Te", "4e", 0.2619, 0.0277, 0.6127], ["Te", "4e", 0.4069, 0.1877, 0.8933]]}}, "values": {"formation_energy_eV_per_atom": -1.3, "energy_above_hull_meV_per_atom": 16, "cohesive_energy_eV_per_atom": 3.86, "band_gap_eV": 1.06, "gap_is_direct": true, "least_direct_gap_eV": 1.06, "density_g_per_cm3": 5.49, "volume_Å3_per_atom": 39.08, "magnetic_order": "none", "formation_energy_with_spin_orbit_eV_per_atom": -1.295, "band_gap_with_spin_orbit_eV": 0.94, "least_direct_gap_with_spin_orbit_eV": 0.94, "dimensions_of_bonding": 3, "is_polar": false, "nearest_neighbours_Å": {"Sn–Te": 2.75, "Ba–Te": 3.41}, "neighbours": {"Ba1": "7 Te at 3.41 to 3.92 Å", "Ba2": "9 Te at 3.50 to 3.99 Å", "Sn": "4 Te (1 at 2.75, 2 at 2.76 and 1 at 2.78 Å) [SnTe₄ tetrahedron, angles 101 to 115°]", "Te1, Te2, Te3 and Te4": "1 Sn at 2.75 to 2.78 Å and 4 Ba at 3.41 to 3.99 Å"}, "lowest_mixture_of_other_formulas": [{"formula": "Ba2SnTe5", "space_group": "Pnma", "share_of_atoms": 0.571, "formation_energy_eV_per_atom": -1.176, "structure_is_from": "the Materials Project"}, {"formula": "BaTe", "space_group": "Fm-3m", "share_of_atoms": 0.286, "formation_energy_eV_per_atom": -2.114, "structure_is_from": "the Materials Project"}, {"formula": "SnTe", "space_group": "Fm-3m", "share_of_atoms": 0.143, "formation_energy_eV_per_atom": -0.283, "structure_is_from": "the Materials Project"}], "energy_above_that_mixture_meV_per_atom": 16}, "notes_on_the_results": {"notes": ["Through its 7 Te, Ba1 shares faces with 2 Ba, edges with 3 Ba and 3 Sn, and corners with 9 Ba and 1 Sn. Through its 9 Te, Ba2 shares faces with 4 Ba, edges with 4 Ba and 3 Sn, and corners with 7 Ba and 3 Sn. Through its 4 Te, Sn shares edges with 6 Ba, and corners with 4 Ba.", "An estimate puts this formula's other structure higher. It rests on a stored DFT result in the DFT code's r²SCAN, shifted by a fit to the scale of the DFT code's r²SCAN+rVV10. Only the shift depends on a structure that a learned potential relaxed. The nearest is in space group P2_1/m, and is estimated to lie about 20 meV per atom higher.", "The relaxed crystal is itself among the listed phases, one built by analogy with a form of Ba₂SnSe₄.", "No moments survive from a start with parallel spins.", "The band gap is direct, at Γ.", "Its band edges weren't searched for again with spin–orbit coupling, so its gap with that may be too wide."], "on_the_method": {"known_error": "On compounds with a large volume per atom in our tests, it missed measured formation enthalpies by 0.06 eV per atom and volumes by 1.7% on average. Its competing phases and elements may have used any of our builds. Put on one zero, their energies agreed within 0.13 meV per atom in nine of ten, but about one magnetic run in fifty ended in another state."}}, "run_times": {"relaxation_and_ground_state": ["The learned potential PET-MAD, first guess at the structure, which DFT may not use (28 atoms): 12 s on 4 vCPUs (AMD EPYC).", "r²SCAN+rVV10 single point (28 atoms, 12 k-points, spin-polarised): 22 s on 16 vCPUs (AMD EPYC).", "r²SCAN+rVV10 single point (28 atoms, 6 k-points): 24 s on 4 vCPUs (AMD EPYC).", "r²SCAN+rVV10 relaxation, 2 runs (28 atoms): 25 s (40 k-points, 2 steps) and 35 s (12 k-points, 8 steps) on 16 vCPUs (AMD EPYC).", "r²SCAN+rVV10 single point with band energies, 2 runs (28 atoms, 12 k-points): 18 s (bands at 11 k-points) and 28 s (bands at 38 k-points) on 16 vCPUs (AMD EPYC).", "r²SCAN+rVV10+SOC single point with band energies (28 atoms, 6 k-points, bands at 13 k-points): 54 s on 16 vCPUs (AMD EPYC).", "Together these used 51 vCPU-minutes."]}}